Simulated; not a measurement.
{"formula": "ScPt2Zn", "space_group": "Pmmn", "property": "plasma frequency and Fermi velocity", "method": {"name": "r²SCAN", "program": "The DFT code and BoltzTraP2 26.3.1", "known_error": "In our tests on 28 metals, its plasma frequencies missed the measured ones by 13% in the median and were mostly too high, most of all in the magnets Fe and FeSn, at 1.7 and 2.6 times the measured."}, "notes": ["BoltzTraP2 interpolated the bands from 280 irreducible k-points. The sums over the Fermi surface are at 300 K, without spin–orbit coupling. The plasma frequency is Drude's, unscreened. All electrons are taken to have one mean free path λ, which isn't calculated. Correlations that make electrons heavier are left out."], "caution": "The crystal's structure or ground state is in some doubt; see the notes after the results.", "structure": {"origin_choice": 2, "cell": {"a": 4.619, "b": 5.726, "c": 4.768}, "sites": [["Sc", "2a", 0.25, 0.25, 0.1875], ["Pt", "4e", 0.25, 0.001, 0.6952], ["Zn", "2b", 0.25, 0.75, 0.2074]], "relaxed_in": "r²SCAN", "starting_structure": "a calculated one from the Alexandria database"}, "values": {"plasma_frequency_eV": 5.74, "rms_fermi_velocity_1e5_m_per_s": 7.33, "resistivity_times_mean_free_path_1e-16_ohm_m2": 11.5, "lowest_plasma_frequency_eV": 4.54, "highest_plasma_frequency_eV": 6.85, "resistivity_times_mean_free_path_along_best_axis_1e-16_ohm_m2": 8.47, "resistivity_times_mean_free_path_along_worst_axis_1e-16_ohm_m2": 16.8}, "ground_state": {"method": "r²SCAN", "program": "dft", "energy_above_hull_meV_per_atom": 18, "magnetic_order": "none"}, "notes_on_the_results": {"notes": ["The plasma frequency is 6.85 eV along a, 5.59 along c and 4.54 along b, with a root mean square of 5.74. On their own k-mesh, these sums have 0.37 states per eV and atom at the Fermi level.", "The resistivity times λ is 8.47 × 10⁻¹⁶ Ω m² along a, 11.9 along c and 16.8 along b, with a harmonic mean of 11.5.", "The remaining notes are on the crystal's structure and ground state.", "The crystal lies 18 meV per atom above another structure of this formula, one from OQMD in space group I4/mmm."]}, "run_times": {"this_property": ["r²SCAN single point with band energies (8 atoms, 360 k-points, bands at 112 k-points): 26 s on 4 vCPUs (Intel Xeon).", "r²SCAN single point with band energies, 2 runs (8 atoms, 360 k-points): 9 s (bands at 320 k-points) and 13 s (bands at 280 k-points) on 16 vCPUs.", "BoltzTraP2, band interpolation and Boltzmann transport, 2 runs (8 atoms, 5 bands): 9 s (280 irreducible k-points) and 10 s (112 irreducible k-points) on 4 vCPUs (AMD EPYC).", "Together these used 8.9 vCPU-minutes."]}}